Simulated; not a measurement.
{"formula": "K5Ti2S6", "space_group": "C2/c", "property": "a calculation that gave no result", "of": {"calculation": "a fit to the energies of spin orders", "settings": {"transition": "Curie"}}, "method": {"name": "a fit to the energies of spin orders, for the crystal as relaxed in r²SCAN+rVV10", "program": "The DFT code for the ground state"}, "notes": ["The remaining notes are on the crystal's structure and ground state.", "Without a U, the gap in r²SCAN+rVV10 of a compound with moments on an open d shell can be several times too narrow.", "r²SCAN+rVV10 can choose the wrong magnetic order, or give one to a crystal that really has none."], "caution": "Some of these results are doubtful; see the notes after them.", "structure": {"cell": {"a": 12.422, "b": 7.809, "c": 16.488, "beta": 102.04}, "sites": [["K", "4e", 0, 0.1374, 0.25], ["K", "8f", 0.0547, 0.2392, 0.999], ["K", "8f", 0.1597, 0.393, 0.7268], ["Ti", "8f", 0.227, 0.3675, 0.4283], ["S", "8f", 0.0573, 0.4608, 0.3724], ["S", "8f", 0.1432, 0.038, 0.6391], ["S", "8f", 0.2229, 0.0659, 0.4303]], "relaxed_in": "r²SCAN+rVV10", "starting_structure": "a calculated one from the Alexandria database"}, "ground_state": {"method": "r²SCAN+rVV10", "program": "dft", "energy_above_hull_meV_per_atom": 13, "magnetic_order": "ferromagnetic", "kind_of_order_is_decided_in_this_method": false}, "notes_on_the_results": {"notes": ["Those differ slightly, which adds to the error of any difference between the runs, and can by itself fail a check.", "The calculation in r²SCAN+rVV10 gave no ordering temperature. The couplings were to be fitted to the energies of collinear orders. 13 runs were made, in cells of up to 52 atoms, of which 7 are left out, for moments that changed their sizes or directions. The k-meshes have 6 to 15 points. That leaves too few to fix the couplings, so there are no values. Spins that turn over or change size with their order don't follow a Heisenberg model.", "The remaining notes are on the crystal's structure and ground state.", "The magnetic order is undecided, since the lowest states are too close to rank with confidence."]}, "run_times": {"this_calculation": ["r²SCAN+rVV10 single point, 3 runs (spin-polarised): from 64 s (26 atoms, 15 k-points) to 1.7 min (52 atoms, 6 k-points) on 16 vCPUs, summing to 3.9 min.", "r²SCAN+rVV10 single point, 12 runs (spin-polarised): from 11 s (26 atoms, 15 k-points) to 29 s (52 atoms, 9 k-points) on 16 vCPUs, summing to 3.6 min.", "Together these used 2.0 vCPU-hours."]}}